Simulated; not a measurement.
{"material": "ScSi on c-BN(110)", "family": "contacts to nitride semiconductors", "design": {"semiconductor": "c-BN", "face": "(110)", "contact": "ScSi"}, "name": "ScSi on c-BN(110)", "semiconductor": "c-BN", "semiconductor_face": "(110)", "contact": "ScSi", "contact_structure": "CrB type", "contact_space_group": "Cmcm", "spin": "none, so any magnetic order is left out", "terminating_element": null, "segregated_element": null, "method": "Periodic cells of alternating semiconductor and contact, each with two interfaces and its own orientation of the contact, which takes the strain. The learned potential PET-MAD chose each cell's endings and arrangement. Our DFT code then relaxed all but the semiconductor's middle in r²SCAN (PAW, 480 eV). A barrier joins r²SCAN's Fermi level to the bulk's HSE06 band edges through the electrostatic potential in that middle, with spin–orbit coupling in the valence edge. It and the interface energy are means of the cell's two interfaces. The interface energy is against the bulk semiconductor and the strained contact, whose strain energy is the learned potential's, at the chemical potentials given, which are in the middle of any range that is left free, and against the pure element for any added atoms. That with no reservoir has each cell at the potentials that favour it least, of those that the two crystals allow. A relaxation has settled once its forces are under 0.12 eV/Å and the next step promises under 0.03 eV, or once they are under 0.35 eV/Å and two steps have gained under 0.03 eV.", "check_against_measurements": {"summary": "This method failed its comparison with measurements on such contacts. Against published electron barriers of 13 contacts on GaN and AlN, it was 1.16 eV off (root mean square), though studies of n-type and p-type layers differ by more than that among themselves. Within one study, the difference between two contacts was 1.00 eV off, which is worse than the 0.42 eV of predicting none. AlGaN₂, BN, most compounds and interface energies are unchecked. That comparison came before the search was made to favour stoichiometric faces, and a rerun of most of its cases was still worse than predicting none. The calculated gaps of GaN and AlN are 3.15 and 5.61 eV, against a measured 3.43 (Liu et al., MRS Proceedings) and 6.02 (Physical Review B 82, 075208, 2010). So these values are this method's, and aren't known to be a real contact's.", "properties": {}}, "notes": ["every interface is clean and at 0 K; the search lets the outer 3 to 4 Å of each crystal mix, which for a reactive metal can take up most or all of the contact, as that may be only 11 Å thick", "the search is short and can miss the lowest arrangement, and the barriers have no image lowering or band bending", "the k-mesh is shifted to leave out the zone's centre, so states at a band's very edge aren't sampled; a negative barrier means that the Fermi level lies in the band, and its size is rough", "VASP supplied the band edges' small steps from the k-mesh to the true extrema, and the spin–orbit shift", "in choosing the cells, any more or less N than a stoichiometric face has was priced at whichever end of the semiconductor's range of chemical potentials favours it least"], "electron_barrier_eV": 2.64, "hole_barrier_eV": 3.14, "hse06_band_gap_eV": 5.78, "interface_energy_J_per_m2": 2.53, "interface_energy_with_no_reservoir_J_per_m2": 3.12, "values_are": "means over the cells", "cells_without_a_result": 0, "barrier_standard_error_eV": 0.2, "barrier_standard_error_is": "from these cells' scatter", "chemical_potentials_against_the_elements_eV": {"B": -1.32, "N": -1.32, "Sc": -0.89, "Si": -0.89}, "cells": [{"contact_face": "(110)", "contact_strains_percent": [-1.4, -4.2], "area_angstrom2": 36.9, "formula": "B49N51Sc15Si12", "electron_barrier_eV": 3.04, "hole_barrier_eV": 2.74, "interface_energy_J_per_m2": 1.88, "rough_electron_barriers_at_the_semiconductors_upper_and_lower_faces_from_the_field_in_its_middle_eV": [3.32, 2.77], "k_mesh": [4, 4, 1], "largest_force_eV_per_angstrom": 0.345, "relaxation_settled": true, "thickest_mixed_layer_angstrom": 0.0, "contact_atoms": 27, "contact_atoms_over_3.6_angstrom_from_the_semiconductors": 16, "structure_from_the_learned_potential": {"lattice_angstrom": [[5.11, 3.613, 0.0], [-5.11, 3.613, 0.0], [1.699, 1.72, 29.621]], "species": ["Si", "Si", "Si", "Si", "Sc", "Sc", "Sc", "N", "N", "N", "N", "B", "B", "B", "N", "B", "B", "N", "N", "N", "B", "B", "B", "N", "N", "B", "N", "B", "N", "B", "B", "B", "N", "N", "N", "B", "N", "B", "N", "N", "N", "N", "B", "B", "B", "B", "N", "N", "N", "N", "B", "B", "B", "B", "N", "N", "N", "N", "B", "B", "B", "B", "N", "N", "N", "N", "B", "B", "B", "B", "N", "N", "N", "N", "B", "B", "B", "B", "N", "N", "N", "N", "B", "B", "B", "B", "B", "N", "N", "B", "N", "B", "N", "B", "B", "N", "N", "N", "N", "B", "B", "B", "B", "B", "N", "N", "N", "Sc", "Sc", "Sc", "Sc", "Si", "Si", "Si", "Si", "Sc", "Sc", "Sc", "Sc", "Si", "Si", "Si", "Si", "Sc", "Sc", "Sc", "Sc"], "cartesian_positions_angstrom": [[-3.838, 3.225, -11.977], [1.315, 3.219, -11.916], [-0.137, 1.423, -11.458], [-0.126, 5.028, -11.447], [-2.615, 4.928, -10.218], [2.472, 5.088, -10.216], [-0.071, 3.221, -9.11], [-1.432, 4.608, -8.384], [1.433, 4.527, -8.397], [-1.251, 0.844, -8.332], [1.248, 0.874, -8.313], [-2.573, 3.728, -8.136], [0.006, 0.175, -8.066], [2.595, 3.773, -8.055], [0.01, 6.288, -7.091], [-1.286, 5.397, -7.083], [1.293, 5.389, -7.082], [-2.552, 2.692, -7.012], [2.554, 2.701, -7.012], [-0.008, 2.644, -6.982], [1.256, 1.829, -6.976], [-1.262, 1.827, -6.961], [-0.004, 3.598, -5.763], [-1.28, 4.512, -5.77], [1.276, 4.508, -5.768], [-2.552, 3.615, -5.718], [1.282, 0.893, -5.736], [0.008, -0.006, -5.713], [-1.283, 0.88, -5.73], [2.546, 3.608, -5.703], [-1.274, 5.411, -4.473], [1.28, 5.411, -4.471], [0.002, 6.316, -4.475], [-0.0, 2.707, -4.461], [-2.552, 2.706, -4.467], [1.276, 1.806, -4.448], [2.553, 2.704, -4.464], [-1.274, 1.806, -4.449], [1.278, 4.517, -3.194], [-1.278, 4.517, -3.194], [-1.278, 0.903, -3.194], [1.278, 0.903, -3.194], [-2.555, 3.613, -3.194], [0.0, 0.0, -3.194], [0.0, 3.613, -3.194], [2.555, 3.613, -3.194], [-2.555, 2.71, -1.916], [0.0, 6.323, -1.916], [0.0, 2.71, -1.916], [2.555, 2.71, -1.916], [-1.278, 5.42, -1.916], [1.278, 1.807, -1.916], [1.278, 5.42, -1.916], [-1.278, 1.807, -1.916], [-1.278, 4.517, -0.639], [1.278, 0.903, -0.639], [1.278, 4.517, -0.639], [-1.278, 0.903, -0.639], [-5.11, 3.613, -0.639], [2.555, 3.613, -0.639], [-2.555, 3.613, -0.639], [0.0, 3.613, -0.639], [0.0, 6.323, 0.639], [2.555, 2.71, 0.639], [-2.555, 2.71, 0.639], [0.0, 2.71, 0.639], [1.278, 1.807, 0.639], [-1.278, 1.807, 0.639], [-1.278, 5.42, 0.639], [1.278, 5.42, 0.639], [1.278, 0.903, 1.916], [-1.278, 0.903, 1.916], [-1.278, 4.517, 1.916], [1.278, 4.517, 1.916], [2.555, 3.613, 1.916], [0.0, 3.613, 1.916], [-5.11, 3.613, 1.916], [-2.555, 3.613, 1.916], [2.555, 2.71, 3.194], [0.0, 2.71, 3.194], [0.0, 6.323, 3.194], [-2.555, 2.71, 3.194], [-1.278, 1.807, 3.194], [1.278, 5.42, 3.194], [1.278, 1.807, 3.194], [-1.278, 5.42, 3.194], [-2.552, 3.65, 4.424], [1.282, 0.905, 4.464], [-1.28, 4.506, 4.47], [2.577, 3.609, 4.471], [-1.279, 0.899, 4.483], [-0.0, 0.011, 4.471], [1.288, 4.502, 4.502], [-0.015, 3.581, 4.502], [1.268, 5.602, 5.492], [-0.004, 2.651, 5.727], [0.013, 6.252, 5.736], [-2.573, 2.73, 5.741], [2.565, 2.731, 5.753], [1.266, 1.816, 5.76], [-1.244, 5.384, 5.768], [-1.281, 1.791, 5.775], [-2.564, 3.808, 6.869], [2.678, 3.53, 7.054], [3.6, 4.628, 7.101], [1.338, 1.004, 7.098], [-1.298, 4.559, 7.1], [0.038, 3.0, 7.854], [0.01, 6.79, 7.872], [-2.495, 5.062, 8.913], [2.627, 4.844, 9.029], [0.196, 4.94, 10.088], [0.168, 1.328, 10.168], [-1.276, 3.157, 10.604], [3.868, 3.118, 10.685], [-3.691, 3.129, 11.787], [1.41, 3.144, 11.796], [-1.08, 1.344, 12.756], [-1.076, 4.934, 12.765], [1.589, 4.947, 13.877], [1.59, 1.33, 13.871], [0.139, 3.138, 14.442], [0.136, 6.754, 14.436], [-2.304, 3.133, 15.553], [2.805, 3.144, 15.549], [0.319, 1.33, 16.519], [0.32, 4.949, 16.534]]}, "structure_relaxed_in_r2scan": {"lattice_angstrom": [[5.11, 3.613, 0.0], [-5.11, 3.613, 0.0], [1.711, 1.71, 29.554]], "species": ["Si", "Si", "Si", "Si", "Sc", "Sc", "Sc", "N", "N", "N", "N", "B", "B", "B", "N", "B", "B", "N", "N", "N", "B", "B", "B", "N", "N", "B", "N", "B", "N", "B", "B", "B", "N", "N", "N", "B", "N", "B", "N", "N", "N", "N", "B", "B", "B", "B", "N", "N", "N", "N", "B", "B", "B", "B", "N", "N", "N", "N", "B", "B", "B", "B", "N", "N", "N", "N", "B", "B", "B", "B", "N", "N", "N", "N", "B", "B", "B", "B", "N", "N", "N", "N", "B", "B", "B", "B", "B", "N", "N", "B", "N", "B", "N", "B", "B", "N", "N", "N", "N", "B", "B", "B", "B", "B", "N", "N", "N", "Sc", "Sc", "Sc", "Sc", "Si", "Si", "Si", "Si", "Sc", "Sc", "Sc", "Sc", "Si", "Si", "Si", "Si", "Sc", "Sc", "Sc", "Sc"], "cartesian_positions_angstrom": [[-3.832, 3.258, -11.981], [1.346, 3.254, -11.922], [-0.126, 1.467, -11.444], [-0.116, 5.043, -11.447], [-2.606, 4.942, -10.223], [2.478, 5.137, -10.193], [-0.08, 3.267, -9.103], [-1.445, 4.629, -8.368], [1.449, 4.552, -8.394], [-1.25, 0.851, -8.339], [1.237, 0.878, -8.334], [-2.568, 3.716, -8.184], [0.004, 0.169, -8.089], [2.597, 3.8, -8.022], [0.006, 6.304, -7.084], [-1.286, 5.414, -7.088], [1.288, 5.407, -7.087], [-2.549, 2.714, -7.021], [2.551, 2.718, -7.012], [-0.005, 2.66, -6.988], [1.256, 1.834, -7.002], [-1.261, 1.85, -6.976], [-0.001, 3.606, -5.776], [-1.274, 4.52, -5.769], [1.277, 4.524, -5.766], [-2.549, 3.623, -5.734], [1.282, 0.897, -5.736], [0.003, 0.008, -5.729], [-1.286, 0.895, -5.733], [2.544, 3.618, -5.71], [-1.271, 5.413, -4.48], [1.274, 5.421, -4.477], [-0.001, 6.326, -4.483], [-0.001, 2.706, -4.464], [-2.554, 2.71, -4.473], [1.276, 1.808, -4.46], [2.558, 2.704, -4.466], [-1.277, 1.81, -4.457], [1.278, 4.517, -3.194], [-1.278, 4.517, -3.194], [-1.278, 0.903, -3.194], [1.278, 0.903, -3.194], [-2.555, 3.613, -3.194], [0.0, 0.0, -3.194], [0.0, 3.613, -3.194], [2.555, 3.613, -3.194], [-2.555, 2.71, -1.916], [0.0, 6.323, -1.916], [0.0, 2.71, -1.916], [2.555, 2.71, -1.916], [-1.278, 5.42, -1.916], [1.278, 1.807, -1.916], [1.278, 5.42, -1.916], [-1.278, 1.807, -1.916], [-1.278, 4.517, -0.639], [1.278, 0.903, -0.639], [1.278, 4.517, -0.639], [-1.278, 0.903, -0.639], [-5.11, 3.613, -0.639], [2.555, 3.613, -0.639], [-2.555, 3.613, -0.639], [0.0, 3.613, -0.639], [0.0, 6.323, 0.639], [2.555, 2.71, 0.639], [-2.555, 2.71, 0.639], [0.0, 2.71, 0.639], [1.278, 1.807, 0.639], [-1.278, 1.807, 0.639], [-1.278, 5.42, 0.639], [1.278, 5.42, 0.639], [1.278, 0.903, 1.916], [-1.278, 0.903, 1.916], [-1.278, 4.517, 1.916], [1.278, 4.517, 1.916], [2.555, 3.613, 1.916], [0.0, 3.613, 1.916], [-5.11, 3.613, 1.916], [-2.555, 3.613, 1.916], [2.555, 2.71, 3.194], [0.0, 2.71, 3.194], [0.0, 6.323, 3.194], [-2.555, 2.71, 3.194], [-1.278, 1.807, 3.194], [1.278, 5.42, 3.194], [1.278, 1.807, 3.194], [-1.278, 5.42, 3.194], [-2.548, 3.631, 4.429], [1.292, 0.891, 4.464], [-1.283, 4.507, 4.472], [2.56, 3.608, 4.472], [-1.285, 0.886, 4.482], [0.002, 0.001, 4.49], [1.279, 4.504, 4.492], [-0.011, 3.584, 4.511], [1.264, 5.52, 5.613], [0.003, 2.645, 5.726], [0.004, 6.258, 5.724], [-2.566, 2.738, 5.746], [2.541, 2.73, 5.741], [1.259, 1.808, 5.749], [-1.259, 5.416, 5.761], [-1.27, 1.8, 5.778], [-2.548, 3.876, 6.761], [2.489, 3.68, 6.973], [3.604, 4.634, 7.097], [1.356, 0.959, 7.135], [-1.323, 4.571, 7.117], [0.113, 3.091, 7.83], [-0.079, 6.8, 7.809], [-2.502, 5.058, 8.919], [2.638, 4.862, 9.004], [0.169, 4.958, 10.046], [0.142, 1.36, 10.117], [-1.297, 3.174, 10.607], [3.856, 3.148, 10.648], [-3.723, 3.157, 11.727], [1.392, 3.166, 11.73], [-1.045, 1.36, 12.716], [-1.047, 4.962, 12.723], [1.597, 4.968, 13.818], [1.604, 1.353, 13.808], [0.16, 3.157, 14.394], [0.161, 6.775, 14.4], [-2.305, 3.156, 15.488], [2.806, 3.162, 15.491], [0.353, 1.35, 16.451], [0.339, 4.969, 16.482]]}}, {"contact_face": "(010)", "contact_strains_percent": [-1.4, -4.0], "area_angstrom2": 55.4, "formula": "B96N96Sc24Si24", "electron_barrier_eV": 2.38, "hole_barrier_eV": 3.4, "interface_energy_J_per_m2": 2.94, "k_mesh": [4, 4, 1], "largest_force_eV_per_angstrom": 0.177, "relaxation_settled": true, "thickest_mixed_layer_angstrom": 0.0, "contact_atoms": 48, "contact_atoms_over_3.6_angstrom_from_the_semiconductors": 32, "structure_from_the_learned_potential": {"lattice_angstrom": [[0.0, 7.227, 0.0], [-7.665, 0.0, 0.0], [-1.289, -3.622, 36.458]], "species": ["Sc", "Sc", "Sc", "Sc", "Si", "Si", "Si", "Si", "Si", "Si", "Si", "Si", "Sc", "Sc", "Sc", "Sc", "N", "N", "N", "N", "N", "N", "B", "B", "B", "B", "B", "B", "N", "N", "N", "N", "B", "B", "N", "B", "B", "B", "B", "N", "N", "N", "N", "N", "N", "N", "B", "B", "B", "B", "B", "B", "N", "B", "N", "N", "N", "B", "B", "B", "B", "N", "B", "N", "N", "N", "N", "N", "B", "N", "N", "B", "B", "B", "B", "B", "N", "N", "N", "N", "N", "N", "B", "B", "B", "B", "B", "B", "N", "N", "N", "N", "N", "N", "B", "B", "B", "B", "B", "B", "N", "N", "N", "N", "N", "N", "B", "B", "B", "B", "B", "B", "N", "N", "N", "N", "N", "N", "B", "B", "B", "B", "B", "B", "N", "N", "N", "N", "N", "N", "B", "B", "B", "B", "B", "B", "N", "N", "N", "N", "N", "N", "B", "B", "B", "B", "B", "B", "B", "B", "B", "B", "B", "N", "B", "N", "N", "N", "N", "N", "N", "B", "N", "B", "B", "N", "B", "B", "N", "N", "N", "B", "B", "B", "B", "B", "B", "B", "N", "N", "N", "N", "N", "N", "B", "B", "B", "B", "N", "N", "B", "B", "N", "N", "N", "N", "B", "B", "B", "B", "B", "B", "N", "N", "N", "N", "N", "N", "Sc", "Sc", "Sc", "Sc", "Si", "Si", "Si", "Si", "Si", "Si", "Si", "Si", "Sc", "Sc", "Sc", "Sc", "Sc", "Sc", "Sc", "Sc", "Si", "Si", "Si", "Si", "Si", "Si", "Si", "Si", "Sc", "Sc", "Sc", "Sc"], "cartesian_positions_angstrom": [[0.002, 4.794, -14.675], [0.002, 1.182, -14.671], [-3.831, 4.797, -14.633], [-3.831, 1.182, -14.631], [-5.748, 6.605, -14.004], [-1.914, 6.605, -14.004], [-5.747, 2.99, -14.003], [-1.915, 2.99, -14.003], [-5.746, 4.797, -12.488], [-1.917, 4.796, -12.487], [-5.734, 1.183, -12.482], [-1.929, 1.182, -12.482], [0.001, 6.616, -11.805], [0.001, 2.995, -11.804], [-3.832, 3.043, -11.563], [-3.832, 6.604, -11.56], [0.0, 6.236, -9.609], [0.002, 2.617, -9.607], [-2.574, 6.248, -9.566], [-2.572, 2.625, -9.576], [-5.09, 2.621, -9.573], [-5.092, 6.236, -9.566], [-6.372, 5.548, -9.393], [-6.369, 1.929, -9.381], [-1.297, 5.557, -9.381], [-3.829, 5.476, -9.381], [-1.295, 1.934, -9.38], [-3.83, 1.888, -9.352], [-6.383, 4.471, -8.355], [-6.381, 0.85, -8.344], [-1.284, 4.47, -8.349], [-1.287, 0.852, -8.346], [-7.668, -0.01, -8.306], [-0.0, 3.603, -8.304], [-3.836, 0.838, -8.3], [-5.098, 7.193, -8.296], [-2.57, 7.195, -8.291], [-2.564, 3.58, -8.291], [-5.101, 3.584, -8.292], [-3.832, 4.448, -8.288], [-0.0, 6.309, -7.038], [0.0, 2.69, -7.036], [-5.111, 2.683, -7.024], [-5.112, 6.3, -7.025], [-2.554, 2.682, -7.022], [-2.552, 6.301, -7.021], [-6.386, 5.413, -6.996], [-6.384, 1.794, -6.988], [-1.28, 1.795, -6.991], [-1.279, 5.414, -6.991], [-3.831, 5.402, -6.983], [-3.832, 1.784, -6.983], [-6.388, 4.509, -5.757], [0.0, -0.003, -5.736], [-1.276, 4.507, -5.755], [-6.388, 0.888, -5.753], [-1.276, 0.891, -5.753], [0.002, 3.608, -5.732], [-5.108, 3.603, -5.73], [-2.554, 3.601, -5.729], [-5.11, -0.012, -5.728], [-3.835, 0.888, -5.744], [-2.555, -0.008, -5.727], [-3.831, 4.506, -5.74], [-0.002, 6.323, -4.478], [-0.004, 2.704, -4.474], [-5.111, 6.32, -4.468], [-2.557, 6.321, -4.469], [-6.39, 1.805, -4.461], [-2.556, 2.704, -4.468], [-5.111, 2.702, -4.47], [-6.388, 5.423, -4.46], [-3.831, 1.801, -4.458], [-1.279, 5.423, -4.46], [-1.28, 1.804, -4.459], [-3.833, 5.421, -4.453], [-1.278, 4.517, -3.194], [-1.278, 0.903, -3.194], [-6.387, 4.517, -3.194], [-6.387, 0.903, -3.194], [-3.832, 4.517, -3.194], [-3.832, 0.903, -3.194], [0.0, 0.0, -3.194], [0.0, 3.613, -3.194], [-5.11, 0.0, -3.194], [-5.11, 3.613, -3.194], [-2.555, 0.0, -3.194], [-2.555, 3.613, -3.194], [0.0, 6.323, -1.916], [0.0, 2.71, -1.916], [-5.11, 6.323, -1.916], [-5.11, 2.71, -1.916], [-2.555, 6.323, -1.916], [-2.555, 2.71, -1.916], [-6.387, 1.807, -1.916], [-6.387, 5.42, -1.916], [-3.832, 1.807, -1.916], [-3.832, 5.42, -1.916], [-1.278, 1.807, -1.916], [-1.278, 5.42, -1.916], [-6.387, 0.903, -0.639], [-6.387, 4.517, -0.639], [-3.832, 0.903, -0.639], [-3.832, 4.517, -0.639], [-1.278, 0.903, -0.639], [-1.278, 4.517, -0.639], [-5.11, 3.613, -0.639], [-5.11, 7.227, -0.639], [-2.555, 3.613, -0.639], [-2.555, 7.227, -0.639], [0.0, 3.613, -0.639], [0.0, 7.227, -0.639], [-5.11, 2.71, 0.639], [-5.11, 6.323, 0.639], [-2.555, 2.71, 0.639], [-2.555, 6.323, 0.639], [-7.665, 2.71, 0.639], [-7.665, 6.323, 0.639], [-3.832, 5.42, 0.639], [-3.832, 1.807, 0.639], [-1.278, 5.42, 0.639], [-1.278, 1.807, 0.639], [-6.387, 5.42, 0.639], [-6.387, 1.807, 0.639], [-3.832, 4.517, 1.916], [-3.832, 0.903, 1.916], [-1.278, 4.517, 1.916], [-1.278, 0.903, 1.916], [-6.387, 4.517, 1.916], [-6.387, 0.903, 1.916], [-2.555, 0.0, 1.916], [-2.555, 3.613, 1.916], [0.0, 0.0, 1.916], [0.0, 3.613, 1.916], [-5.11, 0.0, 1.916], [-5.11, 3.613, 1.916], [-2.555, 6.323, 3.194], [-2.555, 2.71, 3.194], [0.0, 6.323, 3.194], [0.0, 2.71, 3.194], [-5.11, 6.323, 3.194], [-5.11, 2.71, 3.194], [-1.278, 1.807, 3.194], [-1.278, 5.42, 3.194], [-6.387, 1.807, 3.194], [-6.387, 5.42, 3.194], [-3.832, 1.807, 3.194], [-3.832, 5.42, 3.194], [-5.11, -0.002, 4.452], [-5.109, 3.614, 4.453], [-2.553, 0.002, 4.459], [-2.554, 3.612, 4.46], [-7.666, 3.613, 4.46], [-3.833, 0.898, 4.47], [0.001, -0.001, 4.461], [-3.829, 4.514, 4.473], [-1.279, 4.516, 4.474], [-6.391, 4.512, 4.468], [-1.276, 0.904, 4.477], [-6.388, 0.9, 4.471], [-5.109, 6.312, 5.74], [-3.829, 5.416, 5.728], [-5.11, 2.696, 5.739], [-3.829, 1.798, 5.728], [-1.277, 5.412, 5.738], [-2.551, 6.313, 5.752], [-6.386, 5.411, 5.726], [-6.39, 1.799, 5.729], [-2.554, 2.698, 5.75], [-0.002, 6.308, 5.75], [-0.003, 2.701, 5.754], [-1.278, 1.806, 5.735], [-5.111, 3.601, 6.972], [-5.108, 7.211, 6.977], [0.001, -0.006, 6.984], [-2.559, 3.605, 6.984], [-2.555, -0.003, 6.987], [0.003, 3.606, 6.992], [-3.833, 4.497, 7.019], [-6.388, 0.881, 7.021], [-6.39, 4.496, 7.021], [-1.278, 4.498, 7.04], [-3.831, 0.882, 7.022], [-1.277, 0.893, 7.035], [-6.384, 5.393, 8.29], [-6.384, 1.781, 8.289], [-3.848, 5.397, 8.288], [-3.85, 1.782, 8.29], [-5.117, 2.652, 8.286], [-5.118, 6.263, 8.292], [-1.281, 5.414, 8.306], [-1.283, 1.8, 8.308], [-7.661, 6.279, 8.344], [-7.663, 2.666, 8.349], [-2.57, 2.668, 8.348], [-2.567, 6.279, 8.344], [-5.114, 0.079, 9.361], [-5.116, 3.689, 9.361], [-7.65, 0.128, 9.387], [-7.651, 3.744, 9.388], [-2.579, 3.742, 9.39], [-2.576, 0.13, 9.386], [-6.372, 4.442, 9.574], [-3.856, 0.829, 9.573], [-6.371, 0.83, 9.573], [-3.86, 4.442, 9.569], [-1.28, 0.821, 9.615], [-1.283, 4.433, 9.612], [-5.115, 4.816, 11.585], [-5.115, 1.205, 11.586], [-1.282, 1.189, 11.818], [-1.282, 4.802, 11.817], [-3.205, 2.984, 12.497], [-3.205, 6.597, 12.497], [-7.025, 2.985, 12.499], [-7.024, 6.598, 12.498], [-3.2, 1.178, 14.017], [-3.2, 4.791, 14.017], [-7.033, 1.178, 14.018], [-7.033, 4.792, 14.018], [-5.116, 2.982, 14.649], [-5.116, 6.596, 14.649], [-1.282, 6.594, 14.691], [-1.282, 2.981, 14.691], [-7.032, 4.784, 16.796], [-3.202, 4.784, 16.795], [-7.032, 1.171, 16.795], [-3.202, 1.171, 16.795], [-5.117, 2.978, 17.452], [-1.285, 2.978, 17.455], [-5.117, 6.591, 17.452], [-1.285, 6.591, 17.455], [-5.119, 4.783, 19.022], [-1.287, 4.784, 19.02], [-5.119, 1.17, 19.021], [-1.287, 1.17, 19.019], [-3.204, 2.976, 19.679], [-7.033, 2.976, 19.679], [-3.204, 6.589, 19.679], [-7.033, 6.589, 19.679]]}, "structure_relaxed_in_r2scan": {"lattice_angstrom": [[0.0, 7.227, 0.0], [-7.665, 0.0, 0.0], [-1.281, -3.623, 36.308]], "species": ["Sc", "Sc", "Sc", "Sc", "Si", "Si", "Si", "Si", "Si", "Si", "Si", "Si", "Sc", "Sc", "Sc", "Sc", "N", "N", "N", "N", "N", "N", "B", "B", "B", "B", "B", "B", "N", "N", "N", "N", "B", "B", "N", "B", "B", "B", "B", "N", "N", "N", "N", "N", "N", "N", "B", "B", "B", "B", "B", "B", "N", "B", "N", "N", "N", "B", "B", "B", "B", "N", "B", "N", "N", "N", "N", "N", "B", "N", "N", "B", "B", "B", "B", "B", "N", "N", "N", "N", "N", "N", "B", "B", "B", "B", "B", "B", "N", "N", "N", "N", "N", "N", "B", "B", "B", "B", "B", "B", "N", "N", "N", "N", "N", "N", "B", "B", "B", "B", "B", "B", "N", "N", "N", "N", "N", "N", "B", "B", "B", "B", "B", "B", "N", "N", "N", "N", "N", "N", "B", "B", "B", "B", "B", "B", "N", "N", "N", "N", "N", "N", "B", "B", "B", "B", "B", "B", "B", "B", "B", "B", "B", "N", "B", "N", "N", "N", "N", "N", "N", "B", "N", "B", "B", "N", "B", "B", "N", "N", "N", "B", "B", "B", "B", "B", "B", "B", "N", "N", "N", "N", "N", "N", "B", "B", "B", "B", "N", "N", "B", "B", "N", "N", "N", "N", "B", "B", "B", "B", "B", "B", "N", "N", "N", "N", "N", "N", "Sc", "Sc", "Sc", "Sc", "Si", "Si", "Si", "Si", "Si", "Si", "Si", "Si", "Sc", "Sc", "Sc", "Sc", "Sc", "Sc", "Sc", "Sc", "Si", "Si", "Si", "Si", "Si", "Si", "Si", "Si", "Sc", "Sc", "Sc", "Sc"], "cartesian_positions_angstrom": [[0.001, 4.904, -14.606], [0.001, 1.292, -14.605], [-3.831, 4.904, -14.58], [-3.831, 1.29, -14.581], [-5.742, 6.712, -13.914], [-1.921, 6.712, -13.914], [-5.74, 3.094, -13.913], [-1.922, 3.094, -13.913], [-5.761, 4.901, -12.374], [-1.902, 4.902, -12.374], [-5.752, 1.288, -12.362], [-1.911, 1.288, -12.362], [0.001, 6.708, -11.748], [0.001, 3.089, -11.75], [-3.831, 3.154, -11.482], [-3.831, 6.717, -11.494], [-0.0, 6.298, -9.577], [0.001, 2.684, -9.579], [-2.571, 6.29, -9.541], [-2.575, 2.678, -9.537], [-5.092, 2.673, -9.542], [-5.092, 6.286, -9.54], [-6.363, 5.588, -9.407], [-6.364, 1.971, -9.409], [-1.302, 5.588, -9.407], [-3.83, 5.436, -9.511], [-1.302, 1.974, -9.408], [-3.833, 1.843, -9.481], [-6.384, 4.512, -8.334], [-6.384, 0.903, -8.33], [-1.282, 4.514, -8.333], [-1.282, 0.904, -8.331], [-7.666, 0.036, -8.323], [-0.001, 3.644, -8.324], [-3.833, 0.871, -8.298], [-5.096, 7.223, -8.33], [-2.57, 7.223, -8.327], [-2.574, 3.615, -8.321], [-5.095, 3.61, -8.327], [-3.837, 4.486, -8.297], [-0.0, 6.336, -7.026], [-0.001, 2.72, -7.026], [-5.114, 2.71, -7.017], [-5.114, 6.324, -7.018], [-2.555, 2.706, -7.016], [-2.555, 6.322, -7.017], [-6.385, 5.432, -7.014], [-6.386, 1.82, -7.011], [-1.281, 1.818, -7.009], [-1.281, 5.433, -7.012], [-3.835, 5.414, -7.022], [-3.835, 1.801, -7.019], [-6.388, 4.516, -5.751], [0.001, 0.002, -5.746], [-1.276, 4.514, -5.752], [-6.392, 0.905, -5.748], [-1.274, 0.902, -5.748], [0.001, 3.617, -5.75], [-5.107, 3.61, -5.747], [-2.56, 3.61, -5.747], [-5.11, -0.001, -5.748], [-3.833, 0.901, -5.743], [-2.557, -0.003, -5.746], [-3.834, 4.516, -5.741], [-0.0, 6.322, -4.471], [0.0, 2.713, -4.474], [-5.11, 6.326, -4.469], [-2.556, 6.323, -4.467], [-6.386, 1.81, -4.468], [-2.555, 2.71, -4.467], [-5.111, 2.712, -4.467], [-6.385, 5.421, -4.47], [-3.834, 1.806, -4.469], [-1.28, 5.42, -4.471], [-1.278, 1.809, -4.469], [-3.834, 5.42, -4.468], [-1.278, 4.517, -3.194], [-1.278, 0.903, -3.194], [-6.387, 4.517, -3.194], [-6.387, 0.903, -3.194], [-3.832, 4.517, -3.194], [-3.832, 0.903, -3.194], [0.0, 0.0, -3.194], [0.0, 3.613, -3.194], [-5.11, 0.0, -3.194], [-5.11, 3.613, -3.194], [-2.555, 0.0, -3.194], [-2.555, 3.613, -3.194], [0.0, 6.323, -1.916], [0.0, 2.71, -1.916], [-5.11, 6.323, -1.916], [-5.11, 2.71, -1.916], [-2.555, 6.323, -1.916], [-2.555, 2.71, -1.916], [-6.387, 1.807, -1.916], [-6.387, 5.42, -1.916], [-3.832, 1.807, -1.916], [-3.832, 5.42, -1.916], [-1.278, 1.807, -1.916], [-1.278, 5.42, -1.916], [-6.387, 0.903, -0.639], [-6.387, 4.517, -0.639], [-3.832, 0.903, -0.639], [-3.832, 4.517, -0.639], [-1.278, 0.903, -0.639], [-1.278, 4.517, -0.639], [-5.11, 3.613, -0.639], [-5.11, 7.227, -0.639], [-2.555, 3.613, -0.639], [-2.555, 7.227, -0.639], [0.0, 3.613, -0.639], [0.0, 7.227, -0.639], [-5.11, 2.71, 0.639], [-5.11, 6.323, 0.639], [-2.555, 2.71, 0.639], [-2.555, 6.323, 0.639], [-7.665, 2.71, 0.639], [-7.665, 6.323, 0.639], [-3.832, 5.42, 0.639], [-3.832, 1.807, 0.639], [-1.278, 5.42, 0.639], [-1.278, 1.807, 0.639], [-6.387, 5.42, 0.639], [-6.387, 1.807, 0.639], [-3.832, 4.517, 1.916], [-3.832, 0.903, 1.916], [-1.278, 4.517, 1.916], [-1.278, 0.903, 1.916], [-6.387, 4.517, 1.916], [-6.387, 0.903, 1.916], [-2.555, 0.0, 1.916], [-2.555, 3.613, 1.916], [0.0, 0.0, 1.916], [0.0, 3.613, 1.916], [-5.11, 0.0, 1.916], [-5.11, 3.613, 1.916], [-2.555, 6.323, 3.194], [-2.555, 2.71, 3.194], [0.0, 6.323, 3.194], [0.0, 2.71, 3.194], [-5.11, 6.323, 3.194], [-5.11, 2.71, 3.194], [-1.278, 1.807, 3.194], [-1.278, 5.42, 3.194], [-6.387, 1.807, 3.194], [-6.387, 5.42, 3.194], [-3.832, 1.807, 3.194], [-3.832, 5.42, 3.194], [-5.111, -0.001, 4.468], [-5.109, 3.613, 4.468], [-2.557, 0.001, 4.47], [-2.557, 3.617, 4.467], [-7.664, 3.615, 4.469], [-3.834, 0.903, 4.467], [0.003, 0.003, 4.468], [-3.833, 4.519, 4.468], [-1.278, 4.518, 4.474], [-6.387, 4.516, 4.467], [-1.278, 0.902, 4.471], [-6.387, 0.906, 4.469], [-5.111, 6.321, 5.74], [-3.835, 5.42, 5.746], [-5.11, 2.708, 5.741], [-3.834, 1.806, 5.743], [-1.276, 5.424, 5.75], [-2.552, 6.322, 5.75], [-6.386, 5.419, 5.743], [-6.386, 1.807, 5.746], [-2.552, 2.711, 5.747], [-0.002, 6.325, 5.749], [-0.004, 2.71, 5.749], [-1.278, 1.809, 5.746], [-5.111, 3.61, 7.018], [-5.11, 7.223, 7.016], [0.002, 0.013, 7.011], [-2.555, 3.625, 7.009], [-2.556, 0.013, 7.01], [0.002, 3.625, 7.011], [-3.828, 4.514, 7.011], [-6.391, 0.902, 7.013], [-6.392, 4.516, 7.01], [-1.277, 4.528, 7.028], [-3.829, 0.902, 7.01], [-1.277, 0.916, 7.024], [-6.37, 5.415, 8.322], [-6.371, 1.804, 8.323], [-3.85, 5.414, 8.322], [-3.846, 1.802, 8.322], [-5.108, 2.678, 8.294], [-5.11, 6.292, 8.293], [-1.276, 5.454, 8.323], [-1.279, 1.835, 8.323], [-7.659, 6.32, 8.329], [-7.664, 2.704, 8.329], [-2.556, 2.706, 8.328], [-2.56, 6.318, 8.327], [-5.108, 0.026, 9.493], [-5.109, 3.638, 9.495], [-7.639, 0.167, 9.402], [-7.638, 3.778, 9.402], [-2.58, 3.779, 9.402], [-2.581, 0.164, 9.402], [-6.368, 4.48, 9.538], [-3.849, 0.868, 9.538], [-6.368, 0.867, 9.536], [-3.85, 4.481, 9.539], [-1.278, 0.872, 9.576], [-1.276, 4.486, 9.574], [-5.111, 4.933, 11.486], [-5.111, 1.322, 11.485], [-1.28, 1.282, 11.748], [-1.279, 4.896, 11.747], [-3.187, 3.092, 12.369], [-3.187, 6.706, 12.369], [-7.036, 3.092, 12.369], [-7.036, 6.706, 12.368], [-3.202, 1.287, 13.915], [-3.202, 4.9, 13.914], [-7.022, 1.287, 13.915], [-7.022, 4.9, 13.914], [-5.112, 3.094, 14.582], [-5.112, 6.707, 14.582], [-1.279, 6.708, 14.607], [-1.279, 3.095, 14.607], [-7.027, 4.892, 16.71], [-3.197, 4.892, 16.71], [-7.027, 1.278, 16.71], [-3.197, 1.278, 16.71], [-5.112, 3.085, 17.357], [-1.28, 3.084, 17.363], [-5.112, 6.699, 17.357], [-1.28, 6.697, 17.362], [-5.112, 4.892, 18.953], [-1.28, 4.89, 18.947], [-5.112, 1.279, 18.953], [-1.28, 1.277, 18.947], [-3.197, 3.084, 19.6], [-7.027, 3.084, 19.6], [-3.198, 6.698, 19.6], [-7.027, 6.698, 19.6]]}}, {"contact_face": "(021)", "contact_strains_percent": [-1.1, -5.0], "area_angstrom2": 46.2, "formula": "B80N80Sc20Si16", "electron_barrier_eV": 2.5, "hole_barrier_eV": 3.28, "interface_energy_J_per_m2": 2.75, "k_mesh": [4, 4, 1], "largest_force_eV_per_angstrom": 0.161, "relaxation_settled": true, "thickest_mixed_layer_angstrom": 0.0, "contact_atoms": 36, "contact_atoms_over_3.6_angstrom_from_the_semiconductors": 24, "structure_from_the_learned_potential": {"lattice_angstrom": [[-5.11, 3.613, 0.0], [-2.555, -7.227, 0.0], [0.353, -0.84, 35.247]], "species": ["Sc", "Sc", "Sc", "Sc", "Si", "Si", "Si", "Si", "Sc", "Sc", "Sc", "Sc", "N", "B", "N", "N", "N", "N", "B", "B", "B", "B", "N", "N", "N", "N", "B", "B", "N", "B", "B", "B", "N", "N", "B", "N", "B", "N", "N", "B", "B", "B", "B", "N", "N", "B", "N", "N", "B", "B", "B", "N", "N", "N", "N", "N", "N", "B", "B", "B", "B", "B", "N", "N", "N", "N", "N", "B", "B", "B", "B", "B", "N", "N", "N", "N", "N", "B", "B", "B", "B", "B", "N", "N", "N", "N", "N", "B", "B", "B", "B", "B", "N", "N", "N", "N", "N", "B", "B", "B", "B", "B", "N", "N", "N", "N", "N", "B", "B", "B", "B", "B", "N", "N", "N", "N", "N", "B", "B", "B", "B", "B", "B", "B", "B", "B", "B", "N", "N", "N", "N", "N", "N", "B", "N", "N", "N", "B", "B", "B", "B", "N", "B", "B", "B", "B", "N", "N", "N", "N", "B", "N", "N", "B", "B", "B", "B", "N", "N", "B", "N", "N", "B", "B", "B", "B", "N", "N", "N", "N", "B", "N", "Sc", "Sc", "Sc", "Sc", "Si", "Si", "Si", "Si", "Sc", "Sc", "Sc", "Sc", "Si", "Si", "Si", "Si", "Sc", "Sc", "Sc", "Sc", "Si", "Si", "Si", "Si"], "cartesian_positions_angstrom": [[-2.335, -4.005, -14.678], [-1.056, -0.394, -14.679], [-5.505, -2.974, -14.497], [-4.226, 0.638, -14.479], [-3.352, -1.69, -13.383], [-4.663, -5.282, -13.367], [-2.467, -5.96, -12.77], [-1.176, -2.353, -12.71], [-5.363, -1.039, -11.693], [-4.104, 2.667, -11.65], [-2.215, -0.054, -11.511], [-3.521, -3.714, -11.459], [-5.091, -4.596, -9.636], [-3.839, -1.759, -9.591], [-5.099, 2.625, -9.592], [-2.559, -4.584, -9.58], [-2.529, -0.942, -9.544], [-5.141, -0.95, -9.549], [-3.815, 1.813, -9.465], [-3.83, -5.306, -9.378], [-1.268, -1.663, -9.361], [-6.396, -1.666, -9.339], [-3.838, -2.749, -8.337], [-6.394, -2.756, -8.335], [-1.28, -2.741, -8.327], [-1.276, 0.868, -8.321], [-5.108, -3.625, -8.317], [-7.66, -3.636, -8.305], [-3.829, 0.847, -8.299], [-5.109, -0.015, -8.295], [-2.565, -3.61, -8.283], [-2.557, -0.027, -8.27], [-5.114, -4.53, -7.042], [-5.106, 2.696, -7.029], [-3.836, -1.823, -7.016], [-5.113, -0.92, -7.022], [-3.832, 1.788, -7.001], [-2.554, -0.926, -7.009], [-2.554, -4.53, -7.019], [-3.835, -5.423, -6.986], [-1.274, -1.811, -6.984], [-6.384, -1.815, -6.976], [-5.101, -3.619, -5.738], [-3.834, 0.896, -5.745], [-3.836, -6.333, -5.749], [-2.555, -7.229, -5.736], [-6.384, -2.724, -5.745], [-3.828, -2.717, -5.755], [-2.56, -0.007, -5.728], [-5.105, -0.009, -5.73], [-2.551, -3.613, -5.729], [-1.27, -2.718, -5.747], [-5.105, -4.52, -4.475], [-5.108, 2.708, -4.476], [-2.553, -4.516, -4.471], [-2.555, -0.907, -4.469], [-5.112, -0.909, -4.469], [-3.828, 1.807, -4.461], [-3.832, -1.808, -4.464], [-3.827, -5.421, -4.461], [-6.388, -1.807, -4.458], [-1.276, -1.805, -4.459], [-3.832, -2.71, -3.194], [-3.832, 0.903, -3.194], [-1.278, -2.71, -3.194], [-3.832, -6.323, -3.194], [-6.387, -2.71, -3.194], [-2.555, 0.0, -3.194], [-5.11, -3.613, -3.194], [0.0, 0.0, -3.194], [-2.555, -3.613, -3.194], [-5.11, 0.0, -3.194], [-2.555, -0.903, -1.916], [-5.11, -4.517, -1.916], [-5.11, 2.71, -1.916], [-2.555, -4.517, -1.916], [-5.11, -0.903, -1.916], [-3.832, -5.42, -1.916], [-3.832, -1.807, -1.916], [-6.387, -1.807, -1.916], [-1.278, -1.807, -1.916], [-3.832, 1.807, -1.916], [-3.832, -6.323, -0.639], [-3.832, -2.71, -0.639], [-6.387, -2.71, -0.639], [-1.278, -2.71, -0.639], [-3.832, 0.903, -0.639], [-2.555, -3.613, -0.639], [-2.555, 0.0, -0.639], [-5.11, 0.0, -0.639], [-2.555, -7.227, -0.639], [-5.11, -3.613, -0.639], [-2.555, -4.517, 0.639], [-2.555, -0.903, 0.639], [-5.11, -0.903, 0.639], [-5.11, 2.71, 0.639], [-5.11, -4.517, 0.639], [-1.278, -1.807, 0.639], [-3.832, -5.42, 0.639], [-3.832, 1.807, 0.639], [-6.387, -1.807, 0.639], [-3.832, -1.807, 0.639], [-1.278, -2.71, 1.916], [-3.832, -6.323, 1.916], [-3.832, 0.903, 1.916], [-6.387, -2.71, 1.916], [-3.832, -2.71, 1.916], [-2.555, -7.227, 1.916], [-2.555, -3.613, 1.916], [-5.11, -3.613, 1.916], [-5.11, 0.0, 1.916], [-2.555, 0.0, 1.916], [-5.11, 2.71, 3.194], [-2.555, -4.517, 3.194], [-5.11, -4.517, 3.194], [-5.11, -0.903, 3.194], [-2.555, -0.903, 3.194], [-6.387, -1.807, 3.194], [-1.278, -1.807, 3.194], [-3.832, -1.807, 3.194], [-3.832, 1.807, 3.194], [-3.832, -5.42, 3.194], [-5.107, -3.616, 4.462], [-2.56, -3.612, 4.455], [-2.549, -7.225, 4.458], [-2.554, -0.0, 4.461], [-5.113, -0.002, 4.464], [-1.282, -2.715, 4.468], [-3.834, 0.899, 4.47], [-3.836, -2.708, 4.473], [-3.831, -6.327, 4.472], [-6.381, -2.709, 4.478], [-5.11, 2.702, 5.739], [-1.278, -1.811, 5.725], [-5.111, -4.525, 5.75], [-2.559, -4.522, 5.743], [-2.555, -0.908, 5.75], [-3.835, 1.799, 5.731], [-3.834, -1.801, 5.731], [-3.832, -5.424, 5.732], [-6.39, -1.808, 5.742], [-5.115, -0.91, 5.758], [-2.56, -3.613, 6.974], [-2.56, 0.001, 6.986], [-5.109, -3.613, 6.986], [-7.665, -3.63, 6.992], [-3.839, 0.885, 7.019], [-1.286, -2.726, 7.011], [-3.836, -2.712, 7.025], [-3.832, -6.336, 7.027], [-5.118, -0.017, 7.026], [-6.39, -2.722, 7.044], [-5.104, 2.661, 8.29], [-3.836, 1.787, 8.279], [-1.276, -1.818, 8.283], [-3.848, -1.792, 8.296], [-3.817, -5.433, 8.299], [-5.104, -4.548, 8.32], [-2.561, -0.93, 8.329], [-6.387, -1.812, 8.317], [-2.553, -4.552, 8.332], [-5.121, -0.94, 8.352], [-2.567, -3.464, 9.331], [-5.106, -3.49, 9.368], [-2.548, 0.152, 9.364], [-7.653, -3.6, 9.437], [-1.313, -2.737, 9.525], [-3.799, 0.889, 9.559], [-1.263, 0.823, 9.575], [-3.845, -2.775, 9.604], [-5.119, 0.065, 9.632], [-6.37, -2.807, 9.65], [-4.856, -1.872, 11.558], [-2.892, -6.373, 11.606], [-3.639, 1.665, 11.613], [-1.642, -2.855, 11.619], [-2.69, -0.545, 12.754], [-4.022, -4.144, 12.778], [-0.484, -1.197, 13.393], [-1.756, -4.824, 13.437], [-4.749, 0.098, 14.53], [-6.037, -3.522, 14.535], [-2.826, -2.49, 14.705], [-4.093, -6.103, 14.711], [-1.96, -4.784, 15.855], [-0.682, -1.176, 15.84], [-4.864, -1.883, 16.426], [-3.588, 1.727, 16.426], [-4.015, -4.185, 17.563], [-2.734, -0.572, 17.56], [-5.892, 0.464, 17.724], [-7.172, -3.153, 17.725], [-5.038, -1.834, 18.86], [-3.762, 1.772, 18.859], [-2.834, -2.548, 19.441], [-4.116, -6.162, 19.438]]}, "structure_relaxed_in_r2scan": {"lattice_angstrom": [[-5.11, 3.613, 0.0], [-2.555, -7.227, 0.0], [0.37, -0.873, 35.249]], "species": ["Sc", "Sc", "Sc", "Sc", "Si", "Si", "Si", "Si", "Sc", "Sc", "Sc", "Sc", "N", "B", "N", "N", "N", "N", "B", "B", "B", "B", "N", "N", "N", "N", "B", "B", "N", "B", "B", "B", "N", "N", "B", "N", "B", "N", "N", "B", "B", "B", "B", "N", "N", "B", "N", "N", "B", "B", "B", "N", "N", "N", "N", "N", "N", "B", "B", "B", "B", "B", "N", "N", "N", "N", "N", "B", "B", "B", "B", "B", "N", "N", "N", "N", "N", "B", "B", "B", "B", "B", "N", "N", "N", "N", "N", "B", "B", "B", "B", "B", "N", "N", "N", "N", "N", "B", "B", "B", "B", "B", "N", "N", "N", "N", "N", "B", "B", "B", "B", "B", "N", "N", "N", "N", "N", "B", "B", "B", "B", "B", "B", "B", "B", "B", "B", "N", "N", "N", "N", "N", "N", "B", "N", "N", "N", "B", "B", "B", "B", "N", "B", "B", "B", "B", "N", "N", "N", "N", "B", "N", "N", "B", "B", "B", "B", "N", "N", "B", "N", "N", "B", "B", "B", "B", "N", "N", "N", "N", "B", "N", "Sc", "Sc", "Sc", "Sc", "Si", "Si", "Si", "Si", "Sc", "Sc", "Sc", "Sc", "Si", "Si", "Si", "Si", "Sc", "Sc", "Sc", "Sc", "Si", "Si", "Si", "Si"], "cartesian_positions_angstrom": [[-2.437, -3.86, -14.608], [-1.165, -0.224, -14.628], [-5.564, -2.826, -14.477], [-4.297, 0.785, -14.498], [-3.428, -1.525, -13.347], [-4.738, -5.127, -13.369], [-2.535, -5.799, -12.667], [-1.269, -2.196, -12.658], [-5.409, -0.84, -11.634], [-4.264, 2.784, -11.616], [-2.317, 0.155, -11.442], [-3.594, -3.622, -11.38], [-5.097, -4.57, -9.616], [-3.85, -1.713, -9.624], [-5.099, 2.674, -9.562], [-2.556, -4.542, -9.561], [-2.534, -0.898, -9.538], [-5.142, -0.908, -9.531], [-3.822, 1.802, -9.53], [-3.821, -5.312, -9.434], [-1.274, -1.623, -9.376], [-6.399, -1.646, -9.359], [-3.837, -2.712, -8.338], [-6.384, -2.724, -8.322], [-1.283, -2.7, -8.315], [-1.268, 0.893, -8.305], [-5.099, -3.609, -8.349], [-7.653, -3.609, -8.326], [-3.828, 0.885, -8.3], [-5.11, 0.018, -8.313], [-2.567, -3.583, -8.315], [-2.556, 0.004, -8.298], [-5.109, -4.513, -7.035], [-5.104, 2.716, -7.021], [-3.836, -1.802, -7.04], [-5.114, -0.898, -7.016], [-3.83, 1.807, -7.025], [-2.553, -0.902, -7.01], [-2.553, -4.507, -7.017], [-3.83, -5.41, -7.016], [-1.275, -1.789, -7.003], [-6.385, -1.795, -7.004], [-5.107, -3.61, -5.754], [-3.831, 0.908, -5.743], [-3.833, -6.319, -5.747], [-2.556, -7.225, -5.748], [-6.389, -2.71, -5.75], [-3.833, -2.707, -5.754], [-2.558, 0.002, -5.743], [-5.106, 0.003, -5.744], [-2.556, -3.607, -5.744], [-1.275, -2.706, -5.746], [-5.109, -4.515, -4.474], [-5.111, 2.713, -4.47], [-2.554, -4.515, -4.469], [-2.556, -0.902, -4.468], [-5.111, -0.902, -4.469], [-3.832, 1.81, -4.468], [-3.834, -1.806, -4.472], [-3.832, -5.418, -4.468], [-6.387, -1.807, -4.468], [-1.278, -1.804, -4.466], [-3.832, -2.71, -3.194], [-3.832, 0.903, -3.194], [-1.278, -2.71, -3.194], [-3.832, -6.323, -3.194], [-6.387, -2.71, -3.194], [-2.555, 0.0, -3.194], [-5.11, -3.613, -3.194], [0.0, 0.0, -3.194], [-2.555, -3.613, -3.194], [-5.11, 0.0, -3.194], [-2.555, -0.903, -1.916], [-5.11, -4.517, -1.916], [-5.11, 2.71, -1.916], [-2.555, -4.517, -1.916], [-5.11, -0.903, -1.916], [-3.832, -5.42, -1.916], [-3.832, -1.807, -1.916], [-6.387, -1.807, -1.916], [-1.278, -1.807, -1.916], [-3.832, 1.807, -1.916], [-3.832, -6.323, -0.639], [-3.832, -2.71, -0.639], [-6.387, -2.71, -0.639], [-1.278, -2.71, -0.639], [-3.832, 0.903, -0.639], [-2.555, -3.613, -0.639], [-2.555, 0.0, -0.639], [-5.11, 0.0, -0.639], [-2.555, -7.227, -0.639], [-5.11, -3.613, -0.639], [-2.555, -4.517, 0.639], [-2.555, -0.903, 0.639], [-5.11, -0.903, 0.639], [-5.11, 2.71, 0.639], [-5.11, -4.517, 0.639], [-1.278, -1.807, 0.639], [-3.832, -5.42, 0.639], [-3.832, 1.807, 0.639], [-6.387, -1.807, 0.639], [-3.832, -1.807, 0.639], [-1.278, -2.71, 1.916], [-3.832, -6.323, 1.916], [-3.832, 0.903, 1.916], [-6.387, -2.71, 1.916], [-3.832, -2.71, 1.916], [-2.555, -7.227, 1.916], [-2.555, -3.613, 1.916], [-5.11, -3.613, 1.916], [-5.11, 0.0, 1.916], [-2.555, 0.0, 1.916], [-5.11, 2.71, 3.194], [-2.555, -4.517, 3.194], [-5.11, -4.517, 3.194], [-5.11, -0.903, 3.194], [-2.555, -0.903, 3.194], [-6.387, -1.807, 3.194], [-1.278, -1.807, 3.194], [-3.832, -1.807, 3.194], [-3.832, 1.807, 3.194], [-3.832, -5.42, 3.194], [-5.109, -3.613, 4.468], [-2.554, -3.614, 4.469], [-2.554, -7.226, 4.47], [-2.555, 0.001, 4.468], [-5.111, -0.001, 4.473], [-1.278, -2.71, 4.469], [-3.832, 0.903, 4.467], [-3.832, -2.709, 4.469], [-3.832, -6.322, 4.467], [-6.385, -2.709, 4.472], [-5.104, 2.709, 5.743], [-1.272, -1.808, 5.746], [-5.108, -4.518, 5.745], [-2.556, -4.521, 5.747], [-2.553, -0.906, 5.745], [-3.834, 1.802, 5.744], [-3.834, -1.803, 5.746], [-3.832, -5.425, 5.746], [-6.387, -1.808, 5.755], [-5.113, -0.905, 5.755], [-2.551, -3.609, 7.008], [-2.554, 0.01, 7.002], [-5.104, -3.603, 7.002], [-7.664, -3.617, 7.023], [-3.828, 0.903, 7.016], [-1.282, -2.708, 7.018], [-3.829, -2.702, 7.021], [-3.83, -6.322, 7.02], [-5.113, 0.004, 7.043], [-6.384, -2.711, 7.037], [-5.106, 2.688, 8.298], [-3.836, 1.812, 8.302], [-1.282, -1.797, 8.317], [-3.845, -1.772, 8.322], [-3.813, -5.421, 8.319], [-5.097, -4.525, 8.303], [-2.564, -0.895, 8.321], [-6.371, -1.795, 8.346], [-2.55, -4.54, 8.319], [-5.112, -0.898, 8.344], [-2.568, -3.496, 9.405], [-5.099, -3.457, 9.347], [-2.553, 0.186, 9.379], [-7.651, -3.634, 9.528], [-1.316, -2.717, 9.52], [-3.807, 0.924, 9.551], [-1.264, 0.861, 9.541], [-3.846, -2.735, 9.573], [-5.125, 0.106, 9.645], [-6.362, -2.781, 9.628], [-4.953, -1.79, 11.453], [-3.073, -6.238, 11.571], [-3.758, 1.813, 11.566], [-1.712, -2.708, 11.594], [-2.823, -0.425, 12.716], [-4.156, -4.033, 12.734], [-0.599, -1.071, 13.411], [-1.868, -4.7, 13.393], [-4.878, 0.224, 14.546], [-6.171, -3.378, 14.541], [-2.902, -2.382, 14.669], [-4.189, -5.974, 14.673], [-2.057, -4.667, 15.861], [-0.808, -1.048, 15.856], [-4.95, -1.762, 16.416], [-3.693, 1.863, 16.419], [-4.128, -4.051, 17.578], [-2.857, -0.432, 17.578], [-5.96, 0.572, 17.723], [-7.241, -3.037, 17.718], [-5.132, -1.722, 18.893], [-3.862, 1.901, 18.888], [-2.896, -2.428, 19.448], [-4.182, -6.032, 19.421]]}}], "notes_on_the_results": {"notes": ["the search could add or remove atoms at the chemical potentials given, as if from a reservoir, and the interface energy includes what that gained; had the two crystals been their only source, with pure elements left over, the same cells would give 3.12 J/m², or less if those elements reacted in turn"]}, "run_times": ["structure search with the learned potential PET-MAD, 6 runs (127 to 240 atoms): 780 to 1,281 s each on 16 vCPUs (AMD EPYC, Intel Xeon).", "r²SCAN relaxation in our DFT code, 3 runs (127 to 240 atoms): 102 to 384 s each on 16 vCPUs (AMD EPYC, Intel Xeon).", "r²SCAN single point in our DFT code (127 atoms): 146 s on 16 vCPUs (AMD EPYC).", "r²SCAN single point in our DFT code, 2 runs (196 to 240 atoms): 91 to 175 s each on 16 vCPUs (AMD EPYC)."]}